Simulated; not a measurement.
{"formula": "Sc2AlB6", "space_group": "Pbam", "property": "relaxed structure and formation energy", "method": {"name": "r²SCAN", "program": "dft", "known_error": "On alloys and other crystals with few anions or none in our tests, it missed measured formation enthalpies by 0.05 eV per atom and volumes by 1.5% on average. Its competing phases and elements may have used any of our builds. Put on one zero, their energies agreed within 0.13 meV per atom in nine of ten, but about one magnetic run in fifty ended in another state."}, "notes": ["A learned potential took the relaxation's first steps, and DFT finished it. No distortion of lower symmetry was looked for, except any that an order of spins or orbitals brings, so the crystal may be unstable against one.", "The hull is built from a list of measured and predicted phases of these elements, in the same method. Most of those were relaxed by a learned potential and then loosely by DFT, which in a few left the potential's cell as it was.", "In our tests the cohesive energies of 22 transition metals missed by 0.4 eV per atom on average, and a compound carries its elements' errors in proportion.", "The states at the Fermi level are averaged over about 0.1 eV.", "A label such as Sc1 counts that element's sites, in the structure's order.", "The formation energy is relative to hcp Sc (ferromagnetic in r²SCAN, unlike the real metal; the moments lower that metal by about 40 meV per Sc atom), fcc Al and α-rhombohedral B.", "Our list of phases has no other structure of this formula, so none was compared."], "structure": {"cell": {"a": 8.929, "b": 11.215, "c": 3.42}, "sites": [["Sc", "4g", 0.0564, 0.1282, 0], ["Sc", "4g", 0.1805, 0.4131, 0], ["Al", "4g", 0.1409, 0.6801, 0], ["B", "4h", 0.022, 0.2883, 0.5], ["B", "4h", 0.0512, 0.5634, 0.5], ["B", "4h", 0.1002, 0.9723, 0.5], ["B", "4h", 0.1307, 0.8192, 0.5], ["B", "4h", 0.2023, 0.2383, 0.5], ["B", "4h", 0.2467, 0.078, 0.5]], "relaxed_in": "r²SCAN", "before_relaxation": {"source": "a calculated one from the Open Quantum Materials Database", "space_group": "Pbam", "cell": {"a": 8.923, "b": 11.208, "c": 3.422}, "sites": [["Sc", "4g", 0.0566, 0.1282, 0], ["Sc", "4g", 0.1804, 0.413, 0], ["Al", "4g", 0.1406, 0.68, 0], ["B", "4h", 0.0221, 0.2883, 0.5], ["B", "4h", 0.0511, 0.5634, 0.5], ["B", "4h", 0.1, 0.9724, 0.5], ["B", "4h", 0.1306, 0.8193, 0.5], ["B", "4h", 0.2025, 0.2382, 0.5], ["B", "4h", 0.2468, 0.0779, 0.5]]}}, "values": {"formation_energy_eV_per_atom": -0.693, "energy_above_hull_meV_per_atom": 0, "cohesive_energy_eV_per_atom": 6.11, "band_gap_eV": 0.0, "states_at_fermi_level_per_eV_per_atom": 0.16, "unenhanced_sommerfeld_coefficient_mJ_per_K2_per_mol_of_atoms": 0.38, "density_g_per_cm3": 3.53, "volume_Å3_per_atom": 9.51, "magnetic_order": "none", "dimensions_of_bonding": 3, "is_polar": false, "nearest_neighbours_Å": {"B–B": 1.69, "Al–B": 2.27, "Sc–B": 2.46}, "neighbours": {"Sc1": "12 B (2 at 2.46, 8 at 2.48 and 2 at 2.50 Å), 2 Al at 2.76 and 2.78 Å and 6 Sc at 3.05 to 3.42 Å", "Sc2": "14 B at 2.60 to 2.70 Å, 3 Al (1 at 3.01, 1 at 3.05 and 1 at 3.06 Å) and 5 Sc at 3.37 to 3.42 Å", "Al": "10 B at 2.27 to 2.32 Å and 5 Sc at 2.76 to 3.06 Å", "B1, B2, B4 and B5": "3 B at 1.69 to 1.84 Å, 2 Al at 2.27 to 2.32 Å and 4 Sc at 2.46 to 2.70 Å", "B3": "3 B (1 at 1.74, 1 at 1.77 and 1 at 1.89 Å) and 6 Sc (4 at 2.48 and 2 at 2.68 Å)", "B6": "3 B (1 at 1.77, 1 at 1.81 and 1 at 1.84 Å), 2 Al at 2.29 Å and 4 Sc (2 at 2.48 and 2 at 2.60 Å)"}, "shortest_distances_of_other_pairs_Å": {"Al–Al": 3.42}, "lowest_mixture_of_other_formulas": [{"formula": "ScAlB4", "space_group": "Pbam", "share_of_atoms": 0.667, "formation_energy_eV_per_atom": -0.535, "structure_is_by_analogy": true}, {"formula": "ScB2", "space_group": "P6/mmm", "share_of_atoms": 0.333, "formation_energy_eV_per_atom": -0.903, "structure_is_from": "the Materials Project"}], "energy_above_that_mixture_meV_per_atom": -35}, "notes_on_the_results": {"notes": ["The relaxed crystal is itself among the listed phases, one from OQMD.", "No moments survive from a start with parallel spins."]}, "run_times": {"relaxation_and_ground_state": ["The learned potential PET-MAD, first guess at the structure, which DFT may not use (36 atoms): 14 s on 4 vCPUs (Intel Xeon).", "r²SCAN single point (36 atoms, 32 k-points, spin-polarised): 34 s on 4 vCPUs (AMD EPYC).", "r²SCAN single point, 3 runs (36 atoms): from 8 s (96 k-points, light settings) to 17 s (264 k-points) on 16 vCPUs (AMD EPYC), summing to 38 s.", "r²SCAN relaxation (36 atoms, 144 k-points, 6 steps): 20 s on 16 vCPUs (AMD EPYC).", "r²SCAN single point with band energies (36 atoms, 144 k-points, bands at 156 k-points): 22 s on 16 vCPUs (AMD EPYC).", "Together these used 25 vCPU-minutes."]}}